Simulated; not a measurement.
{"formula": "TbFe2Ge2", "space_group": "I4/mmm", "property": "optical response and colour of a metal", "method": {"name": "r²SCAN", "program": "our DFT code", "known_error": "In our tests on 21 metals, its reflectance near 633 nm missed the measured one by 4 percentage points in the median, but by 19 to 28 in copper, TiN and AuAl₂, and in an earlier test by 38 in VN."}, "notes": ["The spectrum is that of independent particles, without local fields or spin–orbit coupling. The free electrons' damping isn't calculated, but taken as 0.1 eV. The transitions between bands are smeared by 0.1 eV, and their lifetimes, which would smooth peaks and dips, are left out.", "A reflectance is a flat surface's at normal incidence, and the colour is that of its mirror reflection in daylight. They and ε are means over polarisations. The film is free-standing and has that mean ε, and the sunlight is AM1.5G. The sphere is far smaller than the wavelength, and a value for a range is a mean over photon energy.", "These are the figures of the magnetic order that is given, and can change much with that order. The plasma energy and colour can be far off if the moments are false. The 4f electrons of Tb are held in the core, so every transition from or to them is missing.", "The lowest plasmon is taken as the first energy at which ε₁ rises through zero with an ε₂ under 2, or under 5 if that zero is sharp. The strongest peak of energy loss can lie far higher. Over 8 eV ε₁ often grazes zero, so the plasmon can be many eV wide, and another zero could have counted. Its energy hasn't been tested against measurement.", "The remaining notes are on the crystal's structure and ground state.", "Tb is calculated as trivalent, with its 4f electrons held in the core, so their moment and levels are left out. Its PAW file is pslibrary's, regenerated with an added f projector that was set by agreement with VASP.", "r²SCAN can give a metal moments that are too large, or that the real one lacks, and can choose the wrong order."], "values": {"unscreened_plasma_energy_of_free_electrons_eV": 3.93, "least_unscreened_plasma_energy_over_polarisations_eV": 3.72, "polarisation_of_plasmon_and_onset": "along c", "lowest_plasmon_eV": 16.48, "interband_onset_eV": null, "reflectance_percent": {"450 nm": 42, "550 nm": 45, "633 nm": 51, "650 nm": 52}, "permittivity_at_633_nm": {"ε1": -0.76, "ε2": 16}, "interband_ε2": {"0.5 eV": 29, "0.75 eV": 27, "1 eV": 27, "1.25 eV": 26, "1.5 eV": 24, "2 eV": 15, "3 eV": 10, "5 eV": 9.4}, "plasmonic_quality_−ε1/ε2_at_633_nm": 0.05, "colour_CIELAB": {"L*": 73, "a*": 4, "b*": 5, "C*": 6}, "sunlight_absorbed_by_an_opaque_piece_percent": 48, "daylight_through_a_10_nm_film_percent": 33, "width_of_hyperbolic_range_eV": 0.0, "absorption_of_a_small_sphere_in_water_um2_per_um3": {"400 to 700 nm": 18, "700 to 1350 nm": 5.7}, "mean_interband_ε2_from_800_to_2500_nm": 26}, "structure": {"cell": {"a": 3.923, "c": 10.87}, "sites": [["Tb", "2a", 0, 0, 0], ["Fe", "4d", 0, 0.5, 0.25], ["Ge", "4e", 0, 0, 0.3855]], "relaxed_in": "r²SCAN", "starting_structure": "a calculated one from the Materials Project"}, "ground_state": {"method": "r²SCAN", "program": "our DFT code", "energy_above_hull_meV_per_atom": 0, "magnetic_order_without_4f_moments": "ferromagnetic"}, "notes_on_the_results": {"notes": ["The free electrons' plasma energy is 3.93 eV (3.7 across c and 4.3 along c). The plasmon is given for light polarised along c, where the crystal conducts best. That polarisation's ε₁ first rises through zero at 2.20 eV, but with an ε₂ of 11 that is too damped to count as a plasmon. The lowest zero that is sharp, or has little loss, is the plasmon at 16.48 eV.", "For light polarised along c, the ε₂ of the transitions between bands is already over 1 at 0.3 eV, the lowest energy that is looked at, so no onset is given. A clear window, in which it stays under 1 just above the plasmon, is looked for only where the plasmon lies under 5 eV.", "At 633 nm, by axis, ε is 0.37 + 17i across c and −3.0 + 14i along c.", "The absorption of a small sphere of it in water has no strong, clear peak between 0.5 and 5 eV, but rises to 46 μm² per μm³ by 5 eV. The sphere's plasmon needs ε₁ near −3.5 and a small ε₂.", "From 0.67 eV to 2.20 eV, ε₁ is negative for one polarisation and positive for another, and that is the widest of several such stretches. But to count as hyperbolic it has to be larger in size than ε₂ in both, and no such range is 0.05 eV wide. Within that stretch it comes nearest at 0.88 eV, where ε is 8.8 + 28i across c and −12 + 34i along c."]}, "run_times": {"this_property": ["Our DFT code, r²SCAN single point with independent-particle optics (5 atoms, 1,568 k-points, 41 empty bands, spin-polarised): 13 min on 4 vCPUs (AMD EPYC)."]}}